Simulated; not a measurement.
{"formula": "Ti6Rh5Au", "space_group": "Immm", "property": "Mössbauer parameters", "of": {"nucleus": "197Au"}, "method": {"name": "r²SCAN", "program": "dft", "known_error": "Those of linear gold(I) were 11 to 38% too small, and those of square-planar gold(III) up to 1.9 mm/s off, most of all where the measured one is near zero. These runs use the DFT code's usual PAW data, as the ground state did."}, "notes": ["The hyperfine field rests on the calculated magnetic order, leaves out its orbital and dipolar parts, which can be as large, and isn't given as a value. It has hardly been tested at this nucleus, and may be several times off.", "Spin–orbit coupling is left out, which can move the gradients at and beside Au. In our tests it moved some heavy elements' by next to nothing, and Bi's in Bi₂Se₃ by over half.", "The gradients are those of the magnetic state, whose order, uneven filling of the orbitals or slight distortion can give a site a gradient or an asymmetry that the structure's symmetry forbids.", "The line was fitted to shifts from −1.47 to +2.45 mm/s, so one outside that range may be further off."], "caution": "The crystal's structure or ground state is in some doubt; see the notes after the results.", "structure": {"cell": {"a": 4.101, "b": 7.156, "c": 12.29}, "sites": [["Ti", "4g", 0, 0.2347, 0], ["Ti", "8l", 0, 0.2572, 0.3304], ["Rh", "2b", 0, 0.5, 0.5], ["Rh", "4i", 0, 0, 0.1696], ["Rh", "4j", 0.5, 0, 0.3372], ["Au", "2c", 0.5, 0.5, 0]], "relaxed_in": "r²SCAN", "starting_structure": "a calculated one from the Alexandria database"}, "values": {"sites": {"Au": {"isomer_shift_mm_per_s": null, "quadrupole_splitting_mm_per_s": 0.85, "Vzz_1e21_V_per_m2": 8.01, "asymmetry": 0.15, "Vzz_axis": "along b", "contact_hyperfine_field_T": null}}}, "ground_state": {"method": "r²SCAN", "program": "dft", "energy_above_hull_meV_per_atom": 48, "magnetic_order": "antiferromagnetic"}, "notes_on_the_results": {"notes": ["The parameters are for atoms at rest. Velocities are for the γ ray of 77.3 keV. The splitting has the sign of eQVzz, for the ground level's tabulated quadrupole moment Q of +547 mb (Stone, IAEA, INDC(NDS)-0833, 2021).", "At Au the isomer shift comes out as +5.04 mm/s.", "At Au the calculation gives a contact hyperfine field of zero.", "By Löwdin's projections in the DFT code, Au's d orbitals hold 9.50 electrons, and dxy + dx²−y² − (dxz + dyz)/2 − dz² is −0.01, with z along the axis of Vzz. These counts move charge from anions to cations, so they compare only between sites with like neighbours, and to about 0.03 electron. A positive imbalance makes Vzz more positive, but uneven p orbitals, which aren't counted, often outweigh it.", "The isomer shift is against a source in Pt, from the density at the nucleus by a straight line that is fitted to the measured shifts of 12 sites. It misses those by nearly a fifth of their range, so the shift isn't given as a value.", "The remaining notes are on the crystal's structure and ground state.", "DFT often gives a metal weak moments that the real one lacks, so this one's may not be real."]}, "run_times": {"this_property": ["r²SCAN single point with electric field gradients (24 atoms, 528 k-points, spin-polarised): 3.5 min on 16 vCPUs (Intel Xeon).", "r²SCAN single point with electric field gradients on a coarser k-mesh as a check (24 atoms, 240 k-points, spin-polarised): 1.9 min on 16 vCPUs (Intel Xeon).", "r²SCAN single point (24 atoms, 240 k-points, spin-polarised): 2.1 min on 16 vCPUs (Intel Xeon).", "Together these used 2.0 vCPU-hours."]}}